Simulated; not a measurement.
{"formula": "BaAl2S4", "space_group": "P4/nbm", "property": "band gap", "method": {"name": "HSE06, without phonons or spin–orbit coupling, but for the values that name the coupling", "program": "dft"}, "caution": "The crystal's structure or ground state is in some doubt; see the notes after the results.", "structure": {"origin_choice": 2, "cell": {"a": 7.74, "c": 5.894}, "sites": [["Ba", "2a", 0.25, 0.25, 0], ["Al", "2c", 0.75, 0.25, 0], ["Al", "2d", 0.75, 0.25, 0.5], ["S", "8m", 0.0934, 0.9066, 0.2491]], "relaxed_in": "r²SCAN+rVV10", "starting_structure": "a calculated one from the Open Quantum Materials Database"}, "values": {"band_gap_eV": 4.92, "gap_type": "indirect", "valence_top_at": "Γ", "conduction_bottom_at": "Z", "least_direct_gap_eV": 4.98, "least_direct_gap_at": "Γ", "band_gap_with_spin_orbit_eV": 4.88}, "measured": ["Measured on BaAl2S4 (cubic, Pa-3): band gap 4.1 eV."], "ground_state": {"method": "r²SCAN+rVV10", "program": "dft", "energy_above_hull_meV_per_atom": 6, "band_gap_eV": 4.25, "magnetic_order": "none"}, "notes_on_the_results": {"notes": ["The gap with spin–orbit coupling is HSE06's, less the 0.04 eV that the coupling takes from the gap in r²SCAN on this structure.", "The remaining notes are on the crystal's structure and ground state.", "The crystal lies 6 meV per atom above another structure of this formula, one from OQMD in space group Fddd."], "on_the_method": {"known_error": "In our tests on crystals other than halides to which it gave 4 to 6 eV, HSE06 missed 14 measured band gaps by 0.4 eV on average, nearly always too narrow, and 28 edges of absorption by as much, either way."}}, "run_times": {"this_property": ["HSE06 single point (14 atoms, 16 k-points): 10 s on 16 vCPUs (AMD EPYC).", "r²SCAN single point, 2 runs (14 atoms): 7 s (36 k-points) and 13 s (175 k-points) on 4 vCPUs (AMD EPYC).", "r²SCAN single point with band energies, 2 runs (14 atoms, 36 k-points): 9 s (bands at 3 k-points) and 13 s (bands at 35 k-points) on 4 vCPUs (AMD EPYC).", "r²SCAN+SOC single point with band energies (14 atoms, 36 k-points, with a search for the band edges over many further k-points): 12 s on 16 vCPUs (AMD EPYC).", "Together these used 8.7 vCPU-minutes.", "Of these, the runs added for a study of the band edges with spin–orbit coupling (methods run: r²SCAN, r²SCAN+SOC) used 6.0 vCPU-minutes.", "A calculation may also rest on runs that weren't added for it."]}}